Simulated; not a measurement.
{"formula": "BaPbTeSe", "space_group": "P4/mmm", "property": "refractive index and optical absorption", "method": {"name": "r²SCAN with spin–orbit coupling, by independent particles, with the shift that would give HSE06's gap without the coupling, and without excitons, local fields or phonons", "program": "dft", "known_error": "In our tests it missed 15 measured gaps of compounds of Tl, Pb or Bi by 0.4 eV on average, mostly too low, and eight refractive indices were 4% too high."}, "notes": ["Each transition is smeared by 0.1 eV, which limits how well an onset is placed.", "The remaining notes are on the crystal's structure and ground state.", "The ground state's two gaps alone don't show whether spin–orbit coupling has inverted the bands.", "Without spin–orbit coupling, the gap in r²SCAN+rVV10 of a compound of Pb, Bi or Po can be far wider than the real one, as it is in PbTe and Bi₂Te₃.", "With spin–orbit coupling a gap in r²SCAN+rVV10 is usually too narrow, unless the bands are inverted, so it needn't be nearer the real one than the gap without."], "structure": {"cell": {"a": 4.616, "c": 6.693}, "sites": [["Ba", "1a", 0, 0, 0], ["Pb", "1d", 0.5, 0.5, 0.5], ["Te", "1b", 0, 0, 0.5], ["Se", "1c", 0.5, 0.5, 0]], "relaxed_in": "r²SCAN+rVV10", "starting_structure": "a calculated one from the Alexandria database"}, "values": {"refractive_index_at_long_wavelengths": 3.8, "electronic_permittivity": 14.4, "refractive_index_at_589_nm": 4.31, "refractive_index_at_589_nm_by_polarisation": {"across c": 4.3, "along c": 4.55}, "birefringence_at_long_wavelengths": 0.846, "birefringence_at_589_nm": 0.25, "abbe_number": null, "onset_of_direct_absorption_at_1_per_μm_eV": 0.6, "onset_above_band_gap_eV": 0.14, "onset_of_direct_absorption_at_10_per_μm_eV": 1.3, "direct_absorption_at_589_nm_per_μm": 56, "efficiency_of_an_ideal_solar_cell_0.5_μm_thick_by_direct_absorption_percent": 11.7}, "ground_state": {"method": "r²SCAN+rVV10", "program": "dft", "energy_above_hull_meV_per_atom": 63, "magnetic_order": "none"}, "notes_on_the_results": {"notes": ["Every transition is moved up by 0.18 eV, which without the coupling would make the least direct gap 1.52 eV, as in HSE06. The coupling narrows r²SCAN's least direct gap by 0.95 eV, to 0.38 eV, which the shift makes 0.56 eV. It narrows r²SCAN's band gap by 0.97 eV, and the same change turns the 1.44 eV in HSE06 into 0.46 eV.", "Some polarisation reaches 1 per μm at 0.57 eV, and at 1.22 eV all of them do, a spread of 0.64 eV. By axis, it is first reached at 0.57 eV across c and 1.22 eV along c.", "Up to 8 eV, the mean ε₂, smoothed by 0.1 eV, has peaks of 22 at 2.2 eV and 7.3 at 6.2 eV.", "Light of 589 nm lies above the direct gap, so the index there is the real part of a complex one, which we haven't tested and which can change fast with the wavelength. The mean index doesn't rise from 656 nm to 486, where it is 4.47 and 2.45, so it has no Abbe number.", "Sunlight (AM1.5G) offers 66.8 mA/cm² above the band gap of 0.46 eV, of which a film 500 nm thick on a mirror, with no reflection at its front, absorbs 61.1 by direct transitions. With only the radiative loss of a perfect absorber with that gap, a film's efficiency would be 11.7%.", "Without the coupling, by the same functional and shift, absorption would reach 1 per μm at 1.74 eV, which is 0.30 eV above its band gap of 1.44 eV; at 589 nm the absorption would be 17 per μm and the index 5.32; a film's efficiency would be 23.5%."]}, "run_times": {"this_property": ["r²SCAN single point, 2 runs (4 atoms): 7 s (64 k-points) and 8 s (256 k-points) on 4 vCPUs (Intel Xeon).", "r²SCAN single point with band energies, 2 runs (4 atoms, 64 k-points): 10 s (bands at 29 k-points) and 14 s (bands at 63 k-points) on 4 vCPUs (Intel Xeon).", "HSE06 single point with band energies (4 atoms, 108 k-points, bands at 4 k-points): 12 s on 16 vCPUs (Intel Xeon).", "r²SCAN+SOC single point with band energies (4 atoms, 64 k-points, with a search for the band edges over many further k-points): 8 s on 16 vCPUs (Intel Xeon).", "r²SCAN+SOC ground state and band symmetries (4 atoms, 144 k-points): 22 s on 16 vCPUs (Intel Xeon).", "r²SCAN+SOC single point with independent-particle optics (4 atoms, 256 k-points, 16,384-point k-mesh for the optics, 116 bands): 5.8 min on 16 vCPUs (Intel Xeon).", "r²SCAN single point with independent-particle optics (4 atoms, 256 k-points, 16,384-point k-mesh for the optics, 58 bands): 51 s on 16 vCPUs (Intel Xeon).", "r²SCAN single point with independent-particle optics (4 atoms, 108 k-points, 58 bands, k·p interpolation between the k-points): 44 s on 4 vCPUs (Intel Xeon).", "Together these used 2.0 vCPU-hours."]}}